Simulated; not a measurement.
{"formula": "BaAg2Au4", "space_group": "I4/mmm", "property": "plasma frequency and Fermi velocity", "method": {"name": "r²SCAN", "program": "The DFT code and BoltzTraP2 26.3.1", "known_error": "In our tests on 28 metals, its plasma frequencies missed the measured ones by 13% in the median and were mostly too high, most of all in the magnets Fe and FeSn, at 1.7 and 2.6 times the measured."}, "notes": ["BoltzTraP2 interpolated the bands from 876 irreducible k-points. The sums over the Fermi surface are at 300 K, without spin–orbit coupling. The plasma frequency is Drude's, unscreened. All electrons are taken to have one mean free path λ, which isn't calculated. Correlations that make electrons heavier are left out."], "structure": {"cell": {"a": 7.351, "c": 5.502}, "sites": [["Ba", "2a", 0, 0, 0], ["Ag", "4d", 0, 0.5, 0.25], ["Au", "8h", 0.3059, 0.3059, 0]], "relaxed_in": "r²SCAN", "starting_structure": "a calculated one from the Alexandria database"}, "values": {"plasma_frequency_eV": 4.67, "rms_fermi_velocity_1e5_m_per_s": 7.14, "resistivity_times_mean_free_path_1e-16_ohm_m2": 17.5, "lowest_plasma_frequency_eV": 3.71, "highest_plasma_frequency_eV": 5.08, "resistivity_times_mean_free_path_along_best_axis_1e-16_ohm_m2": 15.6, "resistivity_times_mean_free_path_along_worst_axis_1e-16_ohm_m2": 23.0}, "ground_state": {"method": "r²SCAN", "program": "dft", "energy_above_hull_meV_per_atom": 34, "magnetic_order": "none"}, "notes_on_the_results": {"notes": ["The plasma frequency is 5.08 eV in the ab plane and 3.71 along c, with a root mean square of 4.67. On their own k-mesh, these sums have 0.35 states per eV and atom at the Fermi level.", "The resistivity times λ is 15.6 × 10⁻¹⁶ Ω m² in the ab plane and 23.0 along c, with a harmonic mean of 17.5."]}, "run_times": {"this_property": ["r²SCAN single point with band energies, 2 runs (7 atoms, 7×7×7 k-mesh): 14 s (bands at 138 k-points) and 22 s (bands at 60 k-points) on 4 vCPUs.", "r²SCAN single point with band energies, 5 runs (7 atoms, 7×7×7 k-mesh): from 9 s (bands at 351 k-points) to 21 s (bands at 320 k-points) on 16 vCPUs (Intel Xeon), summing to 83 s.", "BoltzTraP2, band interpolation and Boltzmann transport, 4 runs (7 atoms, 4 bands): from 12 s (351 irreducible k-points) to 18 s (60 irreducible k-points) on 4 vCPUs (Intel Xeon), summing to 58 s.", "Together these used 28 vCPU-minutes."]}}